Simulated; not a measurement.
{"formula": "Na3VSiO4(BO3)", "space_group": "P2_1/m", "property": "orbital make-up of the electronic states", "method": {"name": "r²SCAN+U (U = 1 eV on V), with Löwdin's projections of the states", "program": "our DFT code", "known_error": "In our tests on eleven compounds of Cr to Ni, VASP's U, which acts on other orbitals than our DFT code's, gave the d states 1 to 9 points more of the valence edge, in one made the lowest empty state another band's, and moved the d states' centre up by up to 0.4 eV and the anion's p down by up to 0.6 in the five where those were compared, while another choice of orbitals often changes a share by 10 to 60% of itself."}, "notes": ["Our DFT code projects the states on free atoms' orbitals, made orthogonal by Löwdin's method, and our own script averages over energy, so counts and shares are approximate.", "A shell's centre is the mean energy of the middle 80% of its filled states, over all its element's atoms, and its marks are the means around their 10% and 90% points. Its count includes its share of the bonds, so a formally empty shell has one too.", "What a shell has below the lowest energy that is counted, as in the 2s bands of N, O and F, is left out, so its count can be short.", "Energies are from the valence-band top, and states are counted down to −12 eV. A shell may have gaps between its marks, so its centre is a mean and needn't be a level. Weight in a distant band can pull a mark far out, and the centre too.", "The U lowers the filled states of the shell that it acts on and raises the empty ones, so these figures depend on its size.", "The shares of the highest filled and the lowest empty state are means over any states that are degenerate with them. Those within 0.3 eV can differ, since a flatter band nearby can outweigh that state.", "The rest of the states lies in shells that aren't named, such as most elements' outer s, or in no orbital, as between the atoms. Most metals' empty p shells aren't projected on, so their neighbours' counts and shares take in part of that weight.", "The remaining notes are on the crystal's structure and ground state.", "r²SCAN+U can choose the wrong magnetic order, or give one to a crystal that really has none.", "A U can give moments to a compound with one d electron that really has none, as it does the metal SrVO₃, and VO₂, whose ions really pair."], "caution": "The crystal's structure or ground state is in some doubt; see the notes after the results.", "structure": {"cell": {"a": 5.23, "b": 6.535, "c": 8.81, "beta": 91.09}, "sites": [["Na", "2e", 0.2309, 0.25, 0.0849], ["Na", "4f", 0.2545, 0.5049, 0.7458], ["V", "2e", 0.789, 0.25, 0.6614], ["Si", "2e", 0.2803, 0.25, 0.4266], ["B", "2e", 0.734, 0.25, 0.9343], ["O", "2e", 0.1093, 0.25, 0.5804], ["O", "2e", 0.5441, 0.25, 0.8167], ["O", "2e", 0.5804, 0.25, 0.4804], ["O", "2e", 0.6803, 0.25, 0.0814], ["O", "2e", 0.9731, 0.25, 0.8706], ["O", "4f", 0.2113, 0.0522, 0.323]], "relaxed_in": "r²SCAN+U (U = 1 eV on V)", "starting_structure": "a calculated one from the Materials Project"}, "values": {"filled_shells": {"V 3d": {"electrons_per_atom": 2.9, "centre_eV": -3.51, "lower_mark_eV": -6.4, "upper_mark_eV": -0.1}, "Si 3p": {"electrons_per_atom": 0.9, "centre_eV": -5.15, "lower_mark_eV": -6.3, "upper_mark_eV": -2.8}, "B 2p": {"electrons_per_atom": 1.1, "centre_eV": -4.72, "lower_mark_eV": -5.8, "upper_mark_eV": -3.0}, "O 2p": {"electrons_per_atom": 5.1, "centre_eV": -3.46, "lower_mark_eV": -6.2, "upper_mark_eV": -1.5}}, "shares_within_0.3_eV_of_the_valence_band_top_percent": {"V 3d": 64, "O 2p": 32, "Si 3p": 1, "B 2p": 1, "the rest": 3}, "shares_within_0.3_eV_of_the_conduction_band_bottom_percent": {"V 3d": 79, "O 2p": 17, "Si 3p": 1, "the rest": 3}, "shares_of_the_highest_filled_state_percent": {"V 3d": 63, "O 2p": 33, "Si 3p": 1, "B 2p": 1, "the rest": 2}, "shares_of_the_lowest_empty_state_percent": {"V 3d": 80, "O 2p": 15, "Si 3p": 2, "the rest": 3}}, "ground_state": {"method": "r²SCAN+U", "program": "our DFT code", "energy_above_hull_meV_per_atom": 40, "magnetic_order": "antiferromagnetic"}, "notes_on_the_results": {"notes": ["The remaining notes are on the crystal's structure and ground state.", "The electrons with a U may settle in several states, and this is the lowest that a search found in this cell."]}, "run_times": {"this_property": ["Our DFT code, r²SCAN+U single point with density of states (52 atoms, 36 k-points, 378-point k-mesh for the density of states, spin-polarised): 6.8 min on 16 vCPUs (Intel Xeon)."]}}